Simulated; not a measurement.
{"formula": "K2Pt(CN)4I2", "space_group": "P2_1/c", "property": "relaxed structure and formation energy", "method": {"name": "r²SCAN", "program": "dft", "known_error": "On compounds other than oxides and halides in our tests, it missed measured formation enthalpies by 0.06 eV per atom and volumes by 1.6% on average. Its competing phases and elements may have used any of our builds. Put on one zero, their energies agreed within 0.13 meV per atom in nine of ten, but about one magnetic run in fifty ended in another state."}, "notes": ["A learned potential took the relaxation's first steps, and DFT finished it. No distortion of lower symmetry was looked for, except any that an order of spins or orbitals brings, so the crystal may be unstable against one.", "The values with spin–orbit coupling rest on a further run, with no atom moved. All the others leave it out.", "The hull is built from a list of measured and predicted phases of these elements, in the same method. Most of those were relaxed by a learned potential and then loosely by DFT, which in a few left the potential's cell as it was.", "In our tests the cohesive energies of 22 transition metals missed by 0.4 eV per atom on average, and a compound carries its elements' errors in proportion.", "A label such as C1 counts that element's sites, in the structure's order.", "Our list of phases has no other structure of this formula, so none was compared.", "In our tests on compounds of Rh, Ir, Pd, Pt or Au with oxygen or a halogen, the gap in r²SCAN was typically 30 to 50% narrower than HSE06's, which may itself be too wide."], "values": {"formation_energy_eV_per_atom": -0.236, "energy_above_hull_meV_per_atom": 295, "cohesive_energy_eV_per_atom": 4.81, "band_gap_eV": 1.56, "gap_is_direct": true, "least_direct_gap_eV": 1.56, "density_g_per_cm3": 3.65, "volume_Å3_per_atom": 22.07, "magnetic_order": "none", "formation_energy_with_spin_orbit_eV_per_atom": -0.235, "band_gap_with_spin_orbit_eV": 1.5, "least_direct_gap_with_spin_orbit_eV": 1.5, "dimensions_of_bonding": 3, "is_polar": false, "nearest_neighbours_Å": {"C–N": 1.16, "Pt–C": 2.0, "Pt–I": 2.71, "K–N": 2.87}, "neighbours": {"K": "6 N (5 at 2.87 to 3.14 and 1 at 3.59 Å), 3 C (1 at 3.26, 1 at 3.27 and 1 at 3.39 Å) and 2 I at 3.72 and 3.75 Å [3 more C at 3.89 to 3.94 Å]", "Pt": "4 C (2 at 2.00 and 2 at 2.01 Å) and 2 I at 2.71 Å [PtC₄I₂ octahedron]", "C1 and C2": "1 N at 1.16 Å, 1 Pt at 2.00 to 2.01 Å (N–C–Pt 177°) and 1 K at 3.26 to 3.27 Å", "N1": "1 C at 1.16 Å and 3 K (1 at 2.88, 1 at 2.95 and 1 at 3.14 Å)", "N2": "1 C at 1.16 Å and 3 K (1 at 2.87, 1 at 3.14 and 1 at 3.59 Å)", "I": "1 Pt at 2.71 Å and 2 K at 3.72 and 3.75 Å"}, "lowest_mixture_of_other_formulas": [{"formula": "N2", "space_group": "Pa-3", "share_of_atoms": 0.308, "formation_energy_eV_per_atom": -0.016, "structure_is_from": "the Materials Project"}, {"formula": "KI", "space_group": "Fm-3m", "share_of_atoms": 0.308, "formation_energy_eV_per_atom": -1.71, "structure_is_from": "the Materials Project"}, {"formula": "C", "share_of_atoms": 0.308}, {"formula": "Pt", "share_of_atoms": 0.077}], "energy_above_that_mixture_meV_per_atom": 295}, "measured": ["Measured at an unlisted temperature: a = 7.248 Å, b = 9.145 Å, c = 8.920 Å and β = 107.56° (Zeitschrift für Naturforschung B 59, 567, 2004; COD 7222637). The relaxed volume is 1.8% larger. In the measured cell, the relaxed fractional coordinates put every atom within 0.05 Å of its measured place.", "Measured: volume 21.68 Å³/atom (diffraction)."], "structure": {"cell": {"a": 7.28, "b": 9.238, "c": 8.955, "beta": 107.71}, "sites": [["K", "4e", 0.47, 0.2118, 0.617], ["Pt", "2a", 0, 0, 0], ["C", "4e", 0.1996, 0.0419, 0.2049], ["C", "4e", 0.2012, 0.0403, 0.8943], ["N", "4e", 0.3218, 0.0668, 0.3197], ["N", "4e", 0.3225, 0.0674, 0.8398], ["I", "4e", 0.1042, 0.7176, 0.0304]], "relaxed_in": "r²SCAN", "before_relaxation": {"source": "a measured one from the Crystallography Open Database", "space_group": "P2_1/c", "cell": {"a": 7.248, "b": 9.145, "c": 8.92, "beta": 107.56}, "sites": [["K", "4e", 0.4734, 0.2139, 0.6173], ["Pt", "2a", 0, 0, 0], ["C", "4e", 0.1997, 0.0424, 0.2066], ["C", "4e", 0.2027, 0.0387, 0.8927], ["N", "4e", 0.3196, 0.0677, 0.3203], ["N", "4e", 0.3229, 0.0628, 0.8378], ["I", "4e", 0.1009, 0.7175, 0.0301]]}}, "notes_on_the_results": {"notes": ["The formation energy is relative to bcc K, fcc Pt, graphite, N₂ molecules and solid I₂.", "No moments survive from a start with parallel spins.", "The band gap is direct, at Γ. The valence bands are as high at the zone-boundary point k = (0.5, 0, 0), to within 0.01 eV. Here k is in the reciprocal axes of the conventional cell."]}, "run_times": {"relaxation_and_ground_state": ["r²SCAN single point, 2 runs (26 atoms): 13 s (20 k-points, spin-polarised) and 16 s (72 k-points) on 16 vCPUs (AMD EPYC).", "r²SCAN single point (26 atoms, 12 k-points): 15 s on 4 vCPUs (AMD EPYC).", "r²SCAN relaxation (26 atoms, 20 k-points, 6 steps): 14 s on 16 vCPUs (AMD EPYC).", "r²SCAN single point with band energies, 2 runs (26 atoms, 20 k-points): 12 s (bands at 23 k-points) and 19 s (bands at 68 k-points) on 16 vCPUs (AMD EPYC).", "r²SCAN+SOC single point with band energies (26 atoms, 12 k-points, bands at 11 k-points): 18 s on 16 vCPUs (AMD EPYC).", "Together these used 26 vCPU-minutes."]}}